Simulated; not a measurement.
{"material": "amorphous SiO₂/largely crystalline HfO₂ with an oxide layer of Ac", "family": "dipole layers between amorphous silica and largely crystalline hafnia", "design": {"dopant": "Ac", "codopant": null, "share": 50}, "added_cations_1e14_per_cm2": {"Ac": 7.26}, "method": "Learned potentials made this structure. NEP89 quenched the two films, and PET-MAD relaxed them, and then, with every mass set to 25 u, melted the middle of the stack at 5000 K, held it at 3200 K for 4.5 ps, cooled it to 1400 K in 9 ps and then to 100 K, and relaxed it. r²SCAN at 500 eV (PAW, Γ point, dipole correction) then relaxed it for up to 12 steps, towards 0.12 eV/Å. Atoms tagged 0 stayed where the potentials put them, and those tagged 2 moved as one body. The undoped stacks' and crystalline oxides' values were calculated beforehand in the DFT code, with the same PAW files. A threshold shift is the vacuum step of a blank, which is the same stack with a layer of HfO₂, less this stack's.", "check_against_measurements": "This method missed its check: for six elements, differences between mean shifts were 0.32 V off, where 0.25 was allowed and predicting no change gives 0.44. That supports a large change's direction, and not its size. The other quantities are unchecked. No measured shift was compared for Ac.", "limits": "There is no silicon channel, gate metal or fixed charge, and the layer was put at the interface by hand. The potentials have no explicit long-range electrostatics. PET-MAD's energies favour large dipoles more than r²SCAN's do, so it probably exaggerates differences between layers. The slab's free faces can set its gap. The melt's height is fixed by an assumed volume for each oxide, which the added thickness mostly repeats.", "note": "This is one small glass. Its step scatters from glass to glass by 0.6 to 1.2 V, depending on the layer, so only the mean of many is a prediction. A state's shares are as the DFT code divides it among the atoms, and another division would give other shares.", "zero_of_the_shifts": "The blank only adds HfO₂ to HfO₂, which should shift nothing, yet its vacuum step lies 0.26 ± 0.05 V from that of the stack with no layer, for an unknown cause. So the zero of these shifts is unsure by about that much, and those from the blank were mostly more negative than the measured ones.", "threshold_shift_of_all_cells_V": {"mean": -0.705, "standard_error": 0.076, "cells": 128, "mean_from_the_stack_with_no_layer": -0.44}, "r2SCAN": {"vacuum_step_hafnia_less_silica_eV": -0.803, "slab_gap_eV": 4.023, "highest_filled_state_shares": {"Si": 0.0, "O": 0.95, "Hf": 0.03, "Ac": 0.01}, "lowest_empty_state_shares": {"Si": 0.0, "O": 0.4, "Hf": 0.6, "Ac": 0.0}, "threshold_shift_V": -0.891, "largest_force_left_eV_per_angstrom": 0.799, "dopants": {"Ac": {"effective_coordination_number": 6.1, "oxygen_bond_angstrom": 2.548, "share_of_its_oxygens_on_Si": 0.6, "share_of_its_oxygens_on_Hf": 0.43}}, "Si_O_Si_bridges": 40, "oxygens_on_one_Si": 16, "O_O_bonds": 0}, "structure_from_the_learned_potentials": {"cell_angstrom": [10.5, 10.5, 30.0], "elements": "Si O O O O O Si O O O O O Si Si O Si O O O Si O O O Si O Si Si Si O O Si Si O Si Si Si O O O Si Si O Si O O Si O O O O O Si O Si O O O O Si O Si O Si O O O O O O O O O O O O O O O Hf Hf O O O O O Hf Hf Hf Hf O O O O O O O Hf O Hf Hf O Hf O Hf Hf O O O O O Hf O O O O O O Hf O O O Hf O O Hf Hf O Hf O O Hf O Hf Hf O Hf O O O O O O Hf Hf O Ac Ac Ac O O O O O Ac O O O O Ac O Ac O Ac Ac", "tags": "11011111001111111000010010000111011000100000100000101010101000101110011111122212122121211121221121222221222111211212211212111112221221221112221111111111111111111111", "positions_angstrom": [[0.276, 0.672, 11.5], [3.57, 4.131, 12.297], [5.498, 1.942, 7.824], [5.8, 7.733, 11.852], [6.595, 3.867, 15.838], [2.175, 5.688, 10.669], [2.531, 6.718, 9.492], [0.822, 4.623, 16.428], [8.62, 5.064, 6.724], [3.021, 6.167, 8.03], [3.712, 1.423, 12.573], [8.069, 2.191, 14.415], [4.987, 8.446, 10.64], [6.938, 3.357, 14.326], [7.031, 9.423, 13.433], [3.464, 7.219, 14.493], [8.915, 6.769, 12.706], [2.45, 4.68, 5.821], [6.457, 4.384, 8.053], [3.416, 8.642, 6.285], [3.221, 0.674, 7.464], [8.31, 6.039, 9.194], [1.993, 8.897, 7.081], [6.089, 3.212, 7.002], [0.631, 10.244, 15.866], [8.752, 9.887, 7.346], [2.376, 6.126, 6.515], [6.188, 8.374, 7.836], [5.011, 3.895, 5.998], [3.786, 1.594, 9.932], [2.432, 5.318, 12.264], [3.403, 0.644, 11.181], [9.232, 0.253, 6.047], [8.127, 6.004, 13.868], [8.229, 9.382, 17.365], [0.744, 7.982, 7.608], [3.233, 3.182, 7.817], [9.786, 8.64, 7.519], [1.088, 7.549, 9.178], [7.53, 5.58, 7.84], [8.826, 3.444, 6.625], [0.48, 1.343, 7.664], [0.002, 1.269, 6.104], [3.533, 9.895, 5.255], [1.075, 4.827, 12.92], [3.462, 3.5, 6.217], [7.404, 2.807, 6.154], [4.726, 8.61, 7.218], [8.807, 0.345, 8.665], [3.287, 2.171, 5.31], [4.708, 7.462, 19.385], [3.953, 1.818, 8.366], [9.869, 9.826, 11.575], [2.821, 0.724, 5.858], [4.643, 8.373, 14.149], [9.991, 2.781, 5.698], [5.552, 2.875, 13.622], [9.069, 2.975, 8.167], [6.098, 8.151, 13.443], [6.768, 6.92, 7.418], [9.789, 1.638, 8.724], [0.836, 6.633, 6.677], [3.97, 2.911, 13.278], [7.237, 9.408, 7.172], [4.398, 9.864, 11.134], [10.332, 1.678, 10.253], [0.164, 1.405, 12.951], [3.229, 7.18, 5.604], [1.272, 0.677, 5.344], [2.345, 8.19, 15.151], [6.793, 6.897, 14.259], [6.145, 8.581, 9.467], [0.91, 5.709, 20.769], [8.009, 3.838, 18.488], [4.81, 0.176, 19.66], [10.075, 5.36, 24.696], [2.018, 5.366, 24.735], [7.586, 3.618, 22.927], [1.278, 3.797, 20.873], [0.87, 0.11, 24.316], [4.875, 0.061, 16.695], [10.112, 3.61, 22.739], [2.019, 8.86, 24.735], [4.8, 3.405, 18.463], [4.819, 5.372, 24.677], [9.485, 0.052, 20.248], [3.45, 8.865, 23.201], [7.938, 3.636, 20.485], [2.523, 6.969, 20.052], [0.859, 0.676, 19.71], [4.821, 1.871, 24.679], [2.762, 9.646, 18.38], [10.112, 7.112, 22.739], [4.86, 7.117, 22.719], [10.012, 3.337, 20.065], [6.205, 2.376, 20.63], [8.703, 5.368, 23.223], [3.348, 5.155, 21.002], [8.702, 1.868, 23.223], [0.87, 7.113, 24.318], [7.588, 7.12, 22.928], [6.111, 0.12, 24.311], [4.819, 8.869, 24.675], [2.763, 0.088, 20.203], [0.871, 3.612, 24.318], [2.332, 0.112, 22.917], [4.86, 3.615, 22.722], [2.521, 6.387, 18.214], [7.748, 7.055, 19.566], [3.053, 8.852, 21.079], [6.112, 3.619, 24.31], [7.608, 0.288, 19.331], [9.604, 9.78, 18.287], [7.259, 5.37, 24.74], [9.096, 8.844, 21.095], [2.334, 3.615, 22.921], [10.075, 8.868, 24.695], [4.818, 9.307, 18.218], [6.185, 4.961, 20.586], [2.021, 1.861, 24.735], [2.324, 1.635, 16.925], [6.112, 7.12, 24.308], [8.737, 5.329, 21.207], [9.935, 2.291, 17.119], [6.148, 7.067, 20.714], [10.31, 4.04, 18.125], [0.804, 7.962, 19.612], [3.451, 1.864, 23.203], [7.262, 1.871, 24.745], [7.584, 0.121, 22.929], [4.658, 3.634, 20.401], [7.259, 8.871, 24.741], [3.45, 5.367, 23.203], [6.456, 0.348, 20.966], [2.331, 7.115, 22.916], [8.702, 8.87, 23.222], [8.528, 1.645, 21.176], [8.972, 5.661, 15.206], [3.145, 2.079, 21.0], [4.859, 0.118, 22.722], [10.079, 1.862, 24.692], [10.11, 0.108, 22.736], [9.693, 6.956, 20.358], [0.684, 0.818, 17.511], [6.753, 8.748, 17.774], [10.441, 3.549, 14.43], [8.998, 10.375, 14.245], [8.999, 7.69, 10.634], [1.85, 0.225, 11.198], [7.976, 0.174, 16.433], [3.963, 6.075, 15.476], [8.842, 8.154, 16.474], [3.062, 2.827, 14.6], [3.055, 0.188, 15.145], [3.738, 7.641, 10.026], [9.773, 5.995, 18.363], [6.363, 8.936, 21.244], [7.616, 4.521, 13.376], [3.196, 4.213, 16.826], [1.689, 3.696, 18.934], [0.789, 7.563, 17.017], [3.024, 6.642, 13.01], [6.66, 1.966, 17.418], [7.462, 6.156, 17.193]]}, "structure_after_r2SCAN": {"cell_angstrom": [10.5, 10.5, 30.0], "elements": "Si O O O O O Si O O O O O Si Si O Si O O O Si O O O Si O Si Si Si O O Si Si O Si Si Si O O O Si Si O Si O O Si O O O O O Si O Si O O O O Si O Si O Si O O O O O O O O O O O O O O O Hf Hf O O O O O Hf Hf Hf Hf O O O O O O O Hf O Hf Hf O Hf O Hf Hf O O O O O Hf O O O O O O Hf O O O Hf O O Hf Hf O Hf O O Hf O Hf Hf O Hf O O O O O O Hf Hf O Ac Ac Ac O O O O O Ac O O O O Ac O Ac O Ac Ac", "tags": "11011111001111111000010010000111011000100000100000101010101000101110011111122212122121211121221121222221222111211212211212111112221221221112221111111111111111111111", "positions_angstrom": [[0.399, 0.59, 11.384], [3.74, 4.194, 12.207], [5.498, 1.942, 7.824], [5.363, 7.34, 11.546], [6.698, 3.643, 15.161], [2.41, 5.914, 10.804], [2.504, 6.798, 9.469], [0.401, 4.566, 16.102], [8.62, 5.064, 6.724], [3.021, 6.167, 8.03], [3.639, 1.478, 12.448], [8.172, 1.934, 13.696], [4.867, 8.456, 10.494], [7.13, 3.17, 13.688], [7.187, 8.859, 12.507], [3.775, 7.232, 14.704], [9.206, 6.754, 12.593], [2.45, 4.68, 5.821], [6.457, 4.384, 8.053], [3.416, 8.642, 6.285], [3.221, 0.674, 7.464], [8.286, 6.012, 9.188], [1.993, 8.897, 7.081], [6.089, 3.212, 7.002], [0.218, 9.893, 15.474], [8.752, 9.887, 7.346], [2.376, 6.126, 6.515], [6.188, 8.374, 7.836], [5.011, 3.895, 5.998], [3.869, 1.607, 9.916], [2.558, 5.303, 12.345], [3.46, 0.615, 11.103], [9.232, 0.253, 6.047], [8.284, 5.872, 13.552], [7.578, 9.336, 16.82], [0.744, 7.982, 7.608], [3.233, 3.182, 7.817], [9.786, 8.64, 7.519], [1.026, 7.506, 9.155], [7.53, 5.58, 7.84], [8.826, 3.444, 6.625], [0.48, 1.343, 7.664], [0.002, 1.269, 6.104], [3.533, 9.895, 5.255], [1.207, 4.62, 12.846], [3.462, 3.5, 6.217], [7.404, 2.807, 6.154], [4.726, 8.61, 7.218], [8.807, 0.345, 8.665], [3.287, 2.171, 5.31], [4.063, 7.476, 18.922], [3.953, 1.818, 8.366], [9.931, 9.809, 11.408], [2.821, 0.724, 5.858], [4.872, 8.267, 13.967], [9.991, 2.781, 5.698], [5.836, 2.798, 12.798], [9.069, 2.975, 8.167], [6.078, 7.806, 12.974], [6.768, 6.92, 7.418], [9.789, 1.638, 8.724], [0.836, 6.633, 6.677], [4.251, 2.911, 13.053], [7.237, 9.408, 7.172], [4.498, 9.879, 11.168], [10.395, 1.683, 10.23], [0.465, 1.178, 12.89], [3.229, 7.18, 5.604], [1.272, 0.677, 5.344], [2.783, 8.212, 15.557], [6.749, 6.508, 13.687], [6.132, 8.626, 9.444], [0.311, 5.656, 20.288], [7.421, 3.749, 18.004], [4.218, -0.059, 19.091], [9.46, 5.293, 24.175], [1.403, 5.299, 24.214], [6.971, 3.55, 22.406], [0.68, 3.746, 20.381], [0.255, 0.043, 23.795], [4.328, 0.14, 16.219], [9.498, 3.542, 22.218], [1.404, 8.792, 24.214], [4.256, 3.319, 17.999], [4.205, 5.305, 24.156], [8.876, -0.004, 19.683], [2.836, 8.797, 22.68], [7.338, 3.561, 19.968], [1.903, 6.903, 19.564], [0.264, 0.644, 19.251], [4.206, 1.804, 24.158], [2.037, 9.946, 17.788], [9.497, 7.044, 22.218], [4.246, 7.049, 22.198], [9.421, 3.311, 19.592], [5.593, 2.28, 20.196], [8.088, 5.3, 22.702], [2.742, 5.082, 20.51], [8.088, 1.8, 22.702], [0.256, 7.045, 23.797], [6.973, 7.052, 22.407], [5.496, 0.053, 23.79], [4.205, 8.802, 24.154], [2.191, 0.056, 19.716], [0.257, 3.544, 23.797], [1.717, 0.045, 22.396], [4.245, 3.548, 22.202], [1.984, 6.325, 17.733], [7.119, 7.019, 19.02], [2.38, 8.793, 20.557], [5.498, 3.551, 23.789], [6.995, 0.265, 18.788], [8.957, 9.708, 17.753], [6.645, 5.302, 24.219], [8.517, 8.794, 20.561], [1.72, 3.548, 22.4], [9.46, 8.801, 24.174], [4.08, 9.156, 17.496], [5.58, 4.907, 20.093], [1.407, 1.794, 24.214], [1.535, 1.796, 16.026], [5.498, 7.052, 23.787], [8.116, 5.276, 20.688], [9.449, 2.081, 16.755], [5.535, 7.029, 20.168], [9.736, 3.886, 17.643], [0.207, 7.877, 19.019], [2.837, 1.797, 22.682], [6.648, 1.804, 24.224], [6.97, 0.054, 22.408], [4.09, 3.571, 19.933], [6.645, 8.804, 24.22], [2.836, 5.3, 22.682], [5.804, 0.218, 20.369], [1.717, 7.047, 22.395], [8.088, 8.803, 22.701], [7.965, 1.584, 20.656], [8.868, 5.646, 15.029], [2.591, 1.993, 20.512], [4.244, 0.05, 22.201], [9.465, 1.794, 24.171], [9.496, 0.041, 22.215], [9.078, 6.879, 19.78], [0.286, 0.608, 17.047], [6.083, 8.745, 17.247], [10.311, 3.309, 14.13], [8.801, 10.133, 13.88], [8.732, 7.827, 10.595], [1.94, 0.113, 10.983], [7.362, 0.097, 15.827], [4.461, 6.194, 15.69], [8.202, 8.132, 15.904], [3.762, 2.819, 14.563], [2.605, 0.243, 14.62], [3.555, 7.998, 9.714], [9.221, 5.87, 17.93], [5.811, 8.836, 20.856], [8.053, 4.349, 12.939], [2.726, 4.221, 16.467], [1.147, 3.566, 18.485], [0.141, 7.307, 16.457], [2.989, 6.466, 13.442], [6.062, 1.884, 16.848], [6.822, 6.047, 16.606]]}, "run_times": ["melt and quench of 2 cells with the learned potential PET-MAD, 64 runs (164 atoms): 2,915 to 5,634 s each on 4 vCPUs (AMD EPYC, Intel Xeon).", "r²SCAN relaxation, 128 runs (164 atoms): 361 to 2,056 s each on 16 vCPUs (AMD EPYC, Intel Xeon).", "HSE06 single point, 4 runs (164 atoms): 862 to 1,192 s each on 16 vCPUs (AMD EPYC)."]}